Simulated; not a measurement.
{"formula": "Sr4As2O", "space_group": "I4/mmm", "property": "Bader charges", "method": {"name": "r²SCAN+rVV10, with Bader's analysis of the density", "program": "our DFT code", "known_error": "In our tests on over 100 crystals, our DFT code's and VASP's mean charges of an element differed by 0.01 e in the median, and by about 0.3 e at most, in perchlorates, where our DFT code's match a calculation with all the electrons."}, "notes": ["A Bader charge is not an oxidation state: in a salt it's usually smaller, and in an alloy it also counts how the atoms share the space.", "Our own script averages the atoms' charges, and gives any maximum of the density on a bond between two like atoms of a non-metal or metalloid to those atoms.", "The remaining notes are on the crystal's structure and ground state.", "The gap in r²SCAN+rVV10 is typically 20 to 30% too narrow, by our tests."], "structure": {"cell": {"a": 4.827, "c": 16.286}, "sites": [["Sr", "4c", 0, 0.5, 0], ["Sr", "4e", 0, 0, 0.1731], ["As", "4e", 0, 0, 0.3639], ["O", "2a", 0, 0, 0]], "relaxed_in": "r²SCAN+rVV10", "starting_structure": "a calculated one from the Materials Project"}, "values": {"mean_charges_e": {"Sr": 1.42, "As": -2.08, "O": -1.53}, "mean_basin_volumes_Å3": {"Sr": 19.9, "As": 47.2, "O": 15.8}}, "ground_state": {"method": "r²SCAN+rVV10", "program": "our DFT code", "energy_above_hull_meV_per_atom": 0, "magnetic_order": "none"}, "run_times": {"this_property": ["Our DFT code, r²SCAN+rVV10 single point with Bader charges (7 atoms, 243 k-points): 15 s on 4 vCPUs (AMD EPYC)."]}}